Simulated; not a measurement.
{"series": "Core levels of monoclinic ZrO₂(001)", "what_changes": "how the surface is ended", "about": "These values are gathered from the members' own records, and the series may have further members that aren't given here. A pair of members is compared in the methods that have both. The methods disagree on it if two put it in opposite orders, each by more than any stated margin, and it's otherwise too close to tell if one is within that margin. Signs are counted likewise. A percentage is null where the mean size is within the margin. Agreement between methods doesn't show that they're right.", "quantities": [{"quantity": "shift from the substrate's own line, of a top atom of the substrate's anion, in eV", "methods_and_checks": ["Plane-wave PAW DFT in VASP 6.6.1, as the difference of total energies with and without a core hole, corrected on a surface for the hole's periodic images. Each functional takes the same structure, which r²SCAN+rVV10 in our DFT code relaxed, mostly from a learned potential's proposal. Each element's binding energies are tied to one measured line, so the functionals' agreement on their size shows little, and it's their changes between members that test them. The runs have a frozen core, and on our test molecules r²SCAN's 2p shifts of Al, Si, P and S were on average 6 to 7% larger than all-electron PySCF's, by up to 0.6 eV, and some metals' were off by as large a share or more. A small shift whose initial- and final-state parts nearly cancel can be off by a larger one. A member with unlike atoms of an element gives the sort that its note names. Unless the quantity names an element, that atom can be of another element from one member to the next, as the one that binds comes first. Outside metals each face has its own zero, its vacuum level, so a change of binding energy between faces includes that of their potentials, and spectra wouldn't show it as it stands. Members can differ in their site and coverage, and their own records have the known errors."], "members": [{"member": "bare monoclinic ZrO₂(001)", "note": "1s of O bonded to 2 Zr; its sort is unchecked against measurements", "r²SCAN": -0.79, "HSE06": -0.83, "PBEsol": -0.78}, {"member": "fluorinated monoclinic ZrO₂(001), with 7.5 bridging F per nm²", "note": "1s of O bonded to 2 Zr; its sort is unchecked against measurements", "r²SCAN": -0.53, "HSE06": -0.57, "PBEsol": -0.5}, {"member": "hydroxylated monoclinic ZrO₂(001), with 7.5 bridging OH per nm²", "note": "1s of O bonded to H and 2 Zr; only the highest 4 of the 8 such atoms; its sort is unchecked against measurements", "r²SCAN": 1.21, "HSE06": 1.21, "PBEsol": 1.13}], "agreement": {"margin": 0.1, "all methods": {"on_each_member's_sign": {"agree": 3, "disagree": 0}, "on_each_pair's_order": {"agree": 3, "disagree": 0}}, "HSE06 against r²SCAN": {"on_each_member's_sign": {"agree": 3, "disagree": 0}, "on_each_pair's_order": {"agree": 3, "disagree": 0}, "mean_difference": -0.0267, "mean_absolute_difference_as_percent_of_the_mean_size": 3.2, "mean_absolute_difference_in_changes_between_members_as_percent_of_their_mean_size": 2.0}, "PBEsol against r²SCAN": {"on_each_member's_sign": {"agree": 3, "disagree": 0}, "on_each_pair's_order": {"agree": 3, "disagree": 0}, "mean_difference": -0.0133, "mean_absolute_difference_as_percent_of_the_mean_size": 4.7, "mean_absolute_difference_in_changes_between_members_as_percent_of_their_mean_size": 5.5}}}, {"quantity": "shift from the substrate's own line, of a top atom of the substrate's cation, metal or semiconductor, in eV", "methods_and_checks": ["Plane-wave PAW DFT in VASP 6.6.1, as the difference of total energies with and without a core hole, corrected on a surface for the hole's periodic images. Each functional takes the same structure, which r²SCAN+rVV10 in our DFT code relaxed, mostly from a learned potential's proposal. Each element's binding energies are tied to one measured line, so the functionals' agreement on their size shows little, and it's their changes between members that test them. The runs have a frozen core, and on our test molecules r²SCAN's 2p shifts of Al, Si, P and S were on average 6 to 7% larger than all-electron PySCF's, by up to 0.6 eV, and some metals' were off by as large a share or more. A small shift whose initial- and final-state parts nearly cancel can be off by a larger one. A member with unlike atoms of an element gives the sort that its note names. Unless the quantity names an element, that atom can be of another element from one member to the next, as the one that binds comes first. Outside metals each face has its own zero, its vacuum level, so a change of binding energy between faces includes that of their potentials, and spectra wouldn't show it as it stands. Members can differ in their site and coverage, and their own records have the known errors."], "members": [{"member": "bare monoclinic ZrO₂(001)", "note": "3d5/2 of Zr bonded to 5 O; its sort is unchecked against measurements", "r²SCAN": -0.03, "HSE06": -0.03, "PBEsol": -0.01}, {"member": "fluorinated monoclinic ZrO₂(001), with 7.5 bridging F per nm²", "note": "3d5/2 of Zr bonded to 4 O and 2 F; its sort is unchecked against measurements", "r²SCAN": 0.18, "HSE06": 0.19, "PBEsol": 0.2}, {"member": "hydroxylated monoclinic ZrO₂(001), with 7.5 bridging OH per nm²", "note": "3d5/2 of Zr bonded to 6 O; its sort is unchecked against measurements", "r²SCAN": -0.04, "HSE06": -0.05, "PBEsol": -0.01}], "agreement": {"margin": 0.1, "all methods": {"on_each_member's_sign": {"agree": 1, "disagree": 0, "too_close_to_tell": 2}, "on_each_pair's_order": {"agree": 2, "disagree": 0, "too_close_to_tell": 1}}, "HSE06 against r²SCAN": {"on_each_member's_sign": {"agree": 1, "disagree": 0, "too_close_to_tell": 2}, "on_each_pair's_order": {"agree": 2, "disagree": 0, "too_close_to_tell": 1}, "mean_difference": 0.0, "mean_absolute_difference_as_percent_of_the_mean_size": null, "mean_absolute_difference_in_changes_between_members_as_percent_of_their_mean_size": 9.1}, "PBEsol against r²SCAN": {"on_each_member's_sign": {"agree": 1, "disagree": 0, "too_close_to_tell": 2}, "on_each_pair's_order": {"agree": 2, "disagree": 0, "too_close_to_tell": 1}, "mean_difference": 0.0233, "mean_absolute_difference_as_percent_of_the_mean_size": null, "mean_absolute_difference_in_changes_between_members_as_percent_of_their_mean_size": 4.5}}}]}